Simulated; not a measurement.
{"material": "amorphous SiO₂/largely crystalline HfO₂ with an oxide layer of 75% Lu and 25% Al", "family": "dipole layers between amorphous silica and largely crystalline hafnia", "design": {"dopant": "Al", "codopant": "Lu", "share": 75}, "added_cations_1e14_per_cm2": {"Al": 1.81, "Lu": 5.44}, "method": "Learned potentials made this structure. NEP89 quenched the two films, and PET-MAD relaxed them, and then, with every mass set to 25 u, melted the middle of the stack at 5000 K, held it at 3200 K for 4.5 ps, cooled it to 1400 K in 9 ps and then to 100 K, and relaxed it. r²SCAN at 500 eV (PAW, Γ point, dipole correction) then relaxed it for up to 12 steps, towards 0.12 eV/Å. Atoms tagged 0 stayed where the potentials put them, and those tagged 2 moved as one body. The undoped stacks' and crystalline oxides' values were calculated beforehand in the DFT code, with the same PAW files. A threshold shift is the vacuum step of a blank, which is the same stack with a layer of HfO₂, less this stack's.", "check_against_measurements": "This method missed its check: for six elements, differences between mean shifts were 0.32 V off, where 0.25 was allowed and predicting no change gives 0.44. That supports a large change's direction, and not its size. The other quantities are unchecked. Measured with Al alone, in other stacks: +40 mV for each 10¹⁴/cm² (Suarez-Segovia et al., IEEE Electron Device Letters), and +0.12 V for 0.56 nm of its oxide (Zheng et al., IEEE Transactions on Electron Devices, 2022). No measured shift was compared for Lu.", "limits": "There is no silicon channel, gate metal or fixed charge, and the layer was put at the interface by hand. The potentials have no explicit long-range electrostatics. PET-MAD's energies favour large dipoles more than r²SCAN's do, so it probably exaggerates differences between layers. The slab's free faces can set its gap. The melt's height is fixed by an assumed volume for each oxide, which the added thickness mostly repeats.", "note": "This is one small glass. Its step scatters from glass to glass by 0.6 to 1.2 V, depending on the layer, so only the mean of many is a prediction. A state's shares are as the DFT code divides it among the atoms, and another division would give other shares.", "zero_of_the_shifts": "The blank only adds HfO₂ to HfO₂, which should shift nothing, yet its vacuum step lies 0.26 ± 0.05 V from that of the stack with no layer, for an unknown cause. So the zero of these shifts is unsure by about that much, and those from the blank were mostly more negative than the measured ones. This layer's mean shift is negative from the blank and positive from the stack with no layer, so the calculation doesn't show which way it moves a threshold.", "threshold_shift_of_all_cells_V": {"mean": -0.116, "standard_error": 0.075, "cells": 128, "mean_from_the_stack_with_no_layer": 0.149}, "r2SCAN": {"vacuum_step_hafnia_less_silica_eV": -0.927, "slab_gap_eV": 4.022, "highest_filled_state_shares": {"O": 0.96, "Si": 0.0, "Hf": 0.04, "Lu": 0.0, "Al": 0.0}, "lowest_empty_state_shares": {"O": 0.47, "Si": 0.01, "Hf": 0.5, "Lu": 0.02, "Al": 0.0}, "threshold_shift_V": -0.424, "largest_force_left_eV_per_angstrom": 0.105, "dopants": {"Al": {"effective_coordination_number": 3.9, "oxygen_bond_angstrom": 1.771, "share_of_its_oxygens_on_Si": 0.38, "share_of_its_oxygens_on_Hf": 0.38}, "Lu": {"effective_coordination_number": 5.23, "oxygen_bond_angstrom": 2.194, "share_of_its_oxygens_on_Si": 0.48, "share_of_its_oxygens_on_Hf": 0.48}}, "Si_O_Si_bridges": 42, "oxygens_on_one_Si": 12, "O_O_bonds": 0}, "structure_from_the_learned_potentials": {"cell_angstrom": [10.5, 10.5, 29.0], "elements": "O O O O Si O O Si O Si O Si O O O O O Si Si O O Si Si Si O Si O O O Si O O O Si Si O O O Si O Si O O Si O Si O O Si O O O O O Si O O O O O O Si O Si Si O O O Si O O Si O O Hf O O O O O Hf O Hf Hf O O O Hf Hf O Hf Hf O O Hf Hf O O O O O O O O O Hf O O Hf Hf O O O O O O O Hf O O O Hf Hf Hf O Hf Hf O O O Hf O O O Hf O O O Hf O Hf O Hf O O O O O O O Lu O O Al O Lu O O Al Lu Lu Lu Lu O", "tags": "11101010110011101010101001111111010100000111000000000001100111001111000111221212221211212222211111112212122121221211212111211122221221122111212211111111111111111111", "positions_angstrom": [[2.218, 8.727, 13.801], [7.786, 8.348, 9.808], [9.156, 2.701, 12.446], [5.884, 2.443, 5.665], [0.332, 0.145, 10.838], [0.564, 1.267, 5.58], [6.677, 2.574, 11.862], [8.22, 1.629, 8.465], [9.054, 6.14, 9.482], [3.85, 5.44, 10.665], [4.979, 0.571, 7.431], [3.121, 4.092, 7.848], [4.852, 8.834, 13.125], [1.016, 6.811, 9.752], [0.048, 5.38, 11.818], [8.508, 2.124, 5.426], [0.808, 9.438, 9.888], [9.2, 8.319, 6.042], [1.574, 8.216, 9.187], [8.0, 7.351, 5.436], [5.719, 0.742, 10.156], [5.835, 0.018, 8.684], [6.408, 9.214, 13.264], [1.862, 1.843, 8.942], [3.276, 1.653, 5.796], [4.478, 7.771, 9.202], [8.43, 2.156, 9.947], [3.181, 4.955, 9.242], [3.094, 6.118, 11.899], [1.253, 8.109, 14.954], [7.842, 4.613, 11.202], [9.765, 7.734, 11.464], [7.012, 6.582, 7.714], [10.208, 6.399, 10.629], [3.934, 6.487, 6.335], [3.095, 8.402, 9.731], [9.583, 1.3, 7.662], [5.411, 6.386, 5.641], [4.66, 1.943, 6.615], [0.157, 7.94, 5.393], [6.974, 6.236, 6.112], [9.23, 10.26, 11.128], [3.015, 2.103, 10.075], [8.171, 3.066, 11.237], [1.915, 0.639, 7.851], [9.534, 1.0, 6.059], [1.792, 3.168, 7.98], [2.84, 7.321, 5.476], [8.152, 7.243, 8.674], [7.395, 0.229, 8.277], [2.162, 9.77, 5.59], [4.149, 7.168, 7.777], [7.429, 4.682, 5.794], [3.195, 5.057, 6.56], [1.643, 8.293, 5.973], [4.326, 1.459, 12.209], [4.983, 6.575, 10.197], [9.048, 9.944, 5.791], [7.467, 2.858, 7.707], [5.916, 8.951, 17.728], [4.406, 3.993, 11.276], [5.869, 1.209, 11.69], [4.41, 3.12, 7.704], [1.981, 0.748, 6.205], [3.416, 2.717, 11.54], [0.585, 1.494, 9.922], [5.495, 8.983, 8.948], [1.095, 0.408, 12.248], [7.337, 3.072, 6.099], [9.196, 7.953, 7.645], [1.437, 8.235, 7.57], [8.582, 8.758, 11.163], [6.89, 8.905, 14.826], [0.312, 8.673, 19.928], [2.198, 0.513, 23.179], [0.446, 6.912, 23.603], [7.12, 3.638, 15.002], [2.201, 9.76, 21.595], [2.043, 0.385, 18.499], [5.699, 9.767, 21.591], [9.197, 0.514, 23.177], [5.698, 7.24, 21.792], [9.077, 9.33, 19.128], [5.698, 0.517, 23.175], [3.537, 4.917, 16.406], [5.921, 3.405, 17.562], [5.698, 1.99, 21.785], [8.286, 2.427, 16.037], [7.449, 8.354, 22.075], [7.449, 4.472, 23.548], [5.698, 5.767, 23.18], [0.45, 3.1, 22.077], [3.949, 4.471, 23.552], [0.467, 2.645, 19.888], [6.922, 7.057, 18.279], [0.84, 0.728, 16.6], [7.292, 5.615, 19.464], [2.184, 7.72, 18.193], [4.514, 10.483, 15.572], [5.049, 6.007, 18.238], [0.448, 4.47, 23.548], [9.199, 7.235, 21.782], [4.738, 0.935, 18.576], [7.451, 6.914, 23.602], [7.333, 8.432, 19.881], [7.449, 3.104, 22.074], [2.198, 7.233, 21.789], [7.066, 6.156, 16.437], [3.947, 8.352, 22.079], [9.015, 2.079, 19.35], [7.449, 9.722, 23.55], [0.447, 9.719, 23.546], [7.343, 3.016, 19.983], [2.198, 1.983, 21.787], [9.886, 0.477, 18.142], [4.114, 8.814, 19.947], [3.946, 6.912, 23.607], [5.571, 4.713, 15.96], [9.199, 1.986, 21.787], [7.721, 0.416, 19.456], [3.91, 3.296, 19.851], [2.292, 2.319, 19.152], [3.948, 3.103, 22.077], [5.838, 4.282, 19.431], [5.278, 5.519, 14.079], [2.21, 9.169, 19.46], [2.198, 5.763, 23.18], [5.698, 4.518, 21.593], [3.948, 1.663, 23.603], [3.95, 9.721, 23.552], [5.19, 1.582, 16.722], [7.447, 1.664, 23.6], [9.196, 9.763, 21.592], [9.924, 1.538, 15.352], [5.81, 10.03, 19.486], [9.199, 4.512, 21.591], [0.448, 1.661, 23.606], [8.952, 3.111, 17.708], [3.457, 6.761, 17.109], [1.85, 2.612, 17.251], [9.198, 5.766, 23.174], [7.025, 0.999, 16.419], [0.449, 8.349, 22.074], [2.2, 4.512, 21.596], [0.858, 9.316, 15.986], [10.434, 7.299, 14.428], [6.516, 0.26, 12.817], [1.963, 1.31, 14.941], [7.521, 8.476, 12.376], [2.359, 2.961, 12.71], [0.412, 2.211, 13.352], [0.582, 4.248, 14.389], [4.605, 7.652, 15.793], [10.244, 5.576, 13.545], [4.51, 2.862, 15.355], [3.752, 7.041, 13.656], [8.67, 8.071, 17.584], [2.178, 6.871, 15.461], [5.52, 9.106, 16.01], [8.432, 7.373, 15.358], [6.949, 4.67, 13.096], [3.196, 0.092, 13.703], [2.428, 3.501, 15.282], [8.519, 5.791, 13.932]]}, "structure_after_r2SCAN": {"cell_angstrom": [10.5, 10.5, 29.0], "elements": "O O O O Si O O Si O Si O Si O O O O O Si Si O O Si Si Si O Si O O O Si O O O Si Si O O O Si O Si O O Si O Si O O Si O O O O O Si O O O O O O Si O Si Si O O O Si O O Si O O Hf O O O O O Hf O Hf Hf O O O Hf Hf O Hf Hf O O Hf Hf O O O O O O O O O Hf O O Hf Hf O O O O O O O Hf O O O Hf Hf Hf O Hf Hf O O O Hf O O O Hf O O O Hf O Hf O Hf O O O O O O O Lu O O Al O Lu O O Al Lu Lu Lu Lu O", "tags": "11101010110011101010101001111111010100000111000000000001100111001111000111221212221211212222211111112212122121221211212111211122221221122111212211111111111111111111", "positions_angstrom": [[1.938, 8.667, 13.603], [7.758, 8.343, 9.791], [8.927, 2.813, 12.421], [5.884, 2.443, 5.665], [0.274, 0.121, 10.754], [0.564, 1.267, 5.58], [6.531, 2.579, 11.75], [8.22, 1.629, 8.465], [9.044, 6.13, 9.444], [3.76, 5.46, 10.633], [4.979, 0.571, 7.431], [3.121, 4.092, 7.848], [4.683, 8.818, 12.87], [0.995, 6.798, 9.726], [-0.078, 5.314, 11.738], [8.508, 2.124, 5.426], [0.737, 9.417, 9.817], [9.2, 8.319, 6.042], [1.551, 8.202, 9.173], [8.0, 7.351, 5.436], [5.628, 0.731, 10.132], [5.835, 0.018, 8.684], [6.228, 9.191, 13.122], [1.862, 1.843, 8.942], [3.276, 1.653, 5.796], [4.454, 7.785, 9.203], [8.424, 2.112, 9.953], [3.158, 4.962, 9.212], [2.858, 6.118, 11.753], [0.976, 8.012, 14.744], [7.621, 4.612, 10.956], [9.729, 7.725, 11.433], [7.012, 6.582, 7.714], [10.179, 6.391, 10.59], [3.934, 6.487, 6.335], [3.067, 8.429, 9.72], [9.583, 1.3, 7.662], [5.411, 6.386, 5.641], [4.66, 1.943, 6.615], [0.157, 7.94, 5.393], [6.974, 6.236, 6.112], [9.188, 10.246, 11.109], [2.998, 2.131, 10.064], [8.015, 3.1, 11.14], [1.915, 0.639, 7.851], [9.534, 1.0, 6.059], [1.792, 3.168, 7.98], [2.84, 7.321, 5.476], [8.152, 7.243, 8.674], [7.395, 0.229, 8.277], [2.162, 9.77, 5.59], [4.149, 7.168, 7.777], [7.429, 4.682, 5.794], [3.195, 5.057, 6.56], [1.643, 8.293, 5.973], [4.211, 1.484, 12.19], [4.918, 6.589, 10.225], [9.048, 9.944, 5.791], [7.467, 2.858, 7.707], [5.588, 8.884, 17.487], [4.324, 4.04, 11.309], [5.738, 1.21, 11.656], [4.41, 3.12, 7.704], [1.981, 0.748, 6.205], [3.324, 2.756, 11.542], [0.559, 1.492, 9.888], [5.482, 8.982, 8.942], [1.045, 0.387, 12.15], [7.337, 3.072, 6.099], [9.196, 7.953, 7.645], [1.437, 8.235, 7.57], [8.537, 8.744, 11.151], [6.599, 8.843, 14.689], [-0.075, 8.569, 19.63], [1.799, 0.4, 22.855], [0.047, 6.798, 23.28], [6.78, 3.591, 14.69], [1.802, 9.646, 21.271], [1.67, 0.269, 18.22], [5.3, 9.654, 21.268], [8.798, 0.401, 22.853], [5.3, 7.126, 21.468], [8.702, 9.266, 18.863], [5.299, 0.403, 22.852], [3.275, 4.839, 16.226], [5.573, 3.345, 17.29], [5.299, 1.876, 21.462], [7.992, 2.338, 15.618], [7.05, 8.24, 21.751], [7.05, 4.358, 23.224], [5.299, 5.653, 22.856], [0.051, 2.986, 21.753], [3.55, 4.357, 23.228], [0.064, 2.549, 19.574], [6.579, 6.968, 18.048], [0.518, 0.628, 16.353], [6.953, 5.515, 19.207], [1.769, 7.572, 17.91], [4.205, 10.416, 15.33], [4.709, 5.975, 18.05], [0.049, 4.356, 23.225], [8.8, 7.122, 21.459], [4.355, 0.864, 18.28], [7.052, 6.8, 23.278], [6.96, 8.357, 19.604], [7.05, 2.99, 21.751], [1.799, 7.119, 21.465], [6.748, 6.073, 16.203], [3.548, 8.238, 21.755], [8.622, 2.013, 18.99], [7.05, 9.608, 23.226], [0.048, 9.605, 23.222], [6.956, 2.924, 19.661], [1.799, 1.869, 21.464], [9.524, 0.386, 17.861], [3.721, 8.715, 19.624], [3.547, 6.799, 23.283], [5.29, 4.647, 15.695], [8.8, 1.872, 21.464], [7.325, 0.346, 19.128], [3.532, 3.198, 19.554], [1.918, 2.198, 18.903], [3.549, 2.989, 21.753], [5.464, 4.216, 19.143], [4.989, 5.538, 13.874], [1.814, 9.037, 19.148], [1.799, 5.649, 22.857], [5.299, 4.404, 21.27], [3.549, 1.549, 23.279], [3.551, 9.607, 23.228], [4.878, 1.538, 16.449], [7.048, 1.55, 23.277], [8.797, 9.649, 21.268], [9.622, 1.356, 15.035], [5.428, 9.968, 19.198], [8.8, 4.399, 21.267], [0.049, 1.547, 23.283], [8.579, 3.0, 17.32], [3.136, 6.681, 16.898], [1.486, 2.541, 17.027], [8.799, 5.652, 22.851], [6.709, 0.968, 16.081], [0.05, 8.235, 21.75], [1.802, 4.398, 21.272], [0.568, 9.212, 15.773], [10.152, 7.199, 14.253], [6.41, 0.253, 12.753], [1.695, 1.244, 14.767], [7.439, 8.475, 12.332], [2.18, 2.976, 12.623], [0.189, 2.171, 13.203], [0.253, 4.14, 14.279], [4.278, 7.61, 15.595], [9.958, 5.478, 13.425], [4.204, 2.798, 15.076], [3.513, 7.061, 13.484], [8.33, 7.991, 17.332], [1.913, 6.757, 15.197], [5.195, 9.054, 15.799], [8.14, 7.313, 15.179], [6.628, 4.694, 12.832], [2.903, 0.049, 13.491], [2.14, 3.464, 15.126], [8.231, 5.724, 13.727]]}, "run_times": ["melt and quench of 2 cells with the learned potential PET-MAD, 64 runs (164 atoms): 2,341 to 5,345 s each on 4 vCPUs (AMD EPYC, Intel Xeon).", "r²SCAN relaxation, 128 runs (164 atoms): 129 to 1,800 s each on 16 vCPUs (AMD EPYC, Intel Xeon).", "HSE06 single point, 4 runs (164 atoms): 453 to 1,175 s each on 16 vCPUs (AMD EPYC, Intel Xeon)."]}